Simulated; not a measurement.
{"formula": "Gd2W2O9", "space_group": "P2_1/c", "property": "relaxed structure and formation energy", "method": {"name": "r²SCAN", "program": "dft", "known_error": "On oxides and halides in our tests, it missed measured formation enthalpies by 0.07 eV per atom and volumes by 1% on average. Its competing phases and elements may have used one too. Put on one zero, their energies agreed within 0.13 meV per atom in nine of ten, but about one magnetic run in fifty ended in another state."}, "notes": ["A learned potential took the relaxation's first steps, and DFT finished it. No distortion of lower symmetry was looked for, except any that an order of spins or orbitals brings, so the crystal may be unstable against one.", "The values with spin–orbit coupling rest on a further run, with no atom moved and the spins started along c. All the others leave it out.", "The hull is built from a list of measured and predicted phases of these elements, in the same method. Most of those were relaxed by a learned potential and then loosely by DFT, which in a few left the potential's cell as it was.", "In our tests the cohesive energies of 22 transition metals missed by 0.4 eV per atom on average, and a compound carries its elements' errors in proportion.", "A label such as Gd1 counts that element's sites, in the structure's order.", "The formation energy is relative to ferromagnetic hcp Gd, bcc W and O₂ molecules.", "The relaxed crystal is itself among the listed phases, one from the Materials Project.", "In a wide-gap oxide of Ti, V, Nb, Ta, Mo or W, the gap in r²SCAN is typically 0 to 15% below the measured edge of absorption, by our tests.", "r²SCAN can choose the wrong magnetic order, or give one to a crystal that really has none."], "caution": "Some of these results are doubtful; see the notes after them.", "values": {"formation_energy_eV_per_atom": -2.979, "energy_above_hull_meV_per_atom": 0, "cohesive_energy_eV_per_atom": 6.79, "band_gap_eV": 3.65, "gap_is_direct": true, "least_direct_gap_eV": 3.65, "density_g_per_cm3": 8.51, "volume_Å3_per_atom": 12.4, "magnetic_order": "antiferromagnetic", "kind_of_order_is_decided_in_this_method": false, "net_moment_μB_per_formula_unit": 0.0, "formation_energy_with_spin_orbit_eV_per_atom": -2.97, "band_gap_with_spin_orbit_eV": 3.62, "dimensions_of_bonding": 3, "is_polar": false, "nearest_neighbours_Å": {"W–O": 1.79, "Gd–O": 2.3}, "neighbours": {"Gd1": "8 O at 2.31 to 2.60 Å [1 more O at 3.26 Å]", "Gd2": "9 O at 2.30 to 2.78 Å [1 more O at 3.36 Å]", "W1 and W2": "6 O at 1.79 to 2.22 Å [WO₆ octahedron, uneven bonds, angles 74 to 110°]", "O1, O3, O7, O8 and O9": "1 W at 1.79 to 1.86 Å and 2 Gd at 2.30 to 2.56 Å", "O2": "1 W at 1.95 Å and 3 Gd (1 at 2.33, 1 at 2.36 and 1 at 2.43 Å)", "O4": "2 W at 1.90 and 2.22 Å (104° apart) and 2 Gd at 2.57 and 2.60 Å", "O5": "2 W at 2.00 and 2.03 Å (134° apart) and 1 Gd at 2.37 Å", "O6": "2 W at 1.84 and 2.20 Å (107° apart) and 1 Gd at 2.78 Å"}, "shortest_distances_of_other_pairs_Å": {"W–W": 3.25, "Gd–W": 3.32, "Gd–Gd": 3.68}, "lowest_mixture_of_other_formulas": [{"formula": "Gd2W3O12", "space_group": "C2/c", "share_of_atoms": 0.654, "formation_energy_eV_per_atom": -2.836, "structure_is_from": "the Materials Project"}, {"formula": "Gd2WO6", "space_group": "P2/c", "share_of_atoms": 0.346, "formation_energy_eV_per_atom": -3.247, "structure_is_by_analogy": true}], "energy_above_that_mixture_meV_per_atom": 0}, "measured": ["Measured: formation enthalpy -3795 kJ/mol (298 K).", "Measured: formation enthalpy -3.026 eV/atom (298 K)."], "structure": {"cell": {"a": 7.579, "b": 9.726, "c": 9.19, "beta": 107.8}, "sites": [["Gd", "4e", 0.2107, 0.0474, 0.43], ["Gd", "4e", 0.2723, 0.0574, 0.8429], ["W", "4e", 0.0765, 0.7231, 0.4633], ["W", "4e", 0.4336, 0.7551, 0.7657], ["O", "4e", 0.0037, 0.0933, 0.1806], ["O", "4e", 0.0538, 0.1047, 0.6075], ["O", "4e", 0.0919, 0.2062, 0.931], ["O", "4e", 0.2366, 0.6341, 0.1439], ["O", "4e", 0.2455, 0.6848, 0.8643], ["O", "4e", 0.273, 0.6208, 0.5801], ["O", "4e", 0.3955, 0.2136, 0.3362], ["O", "4e", 0.4433, 0.0927, 0.6553], ["O", "4e", 0.489, 0.1153, 0.0909]], "relaxed_in": "r²SCAN", "before_relaxation": {"source": "a calculated one from the Materials Project", "space_group": "P2_1/c", "cell": {"a": 7.717, "b": 9.83, "c": 9.285, "beta": 108.15}, "sites": [["Gd", "4e", 0.2111, 0.05, 0.4291], ["Gd", "4e", 0.2731, 0.056, 0.8456], ["W", "4e", 0.0744, 0.7275, 0.4639], ["W", "4e", 0.4291, 0.7485, 0.7628], ["O", "4e", 0.004, 0.0938, 0.1819], ["O", "4e", 0.0588, 0.103, 0.6092], ["O", "4e", 0.0967, 0.2045, 0.933], ["O", "4e", 0.2317, 0.6352, 0.139], ["O", "4e", 0.2414, 0.6821, 0.861], ["O", "4e", 0.2729, 0.6185, 0.5802], ["O", "4e", 0.3954, 0.2183, 0.3356], ["O", "4e", 0.4431, 0.0887, 0.6507], ["O", "4e", 0.4941, 0.116, 0.0937]]}}, "notes_on_the_results": {"notes": ["The lowest orders that were compared lie within 1 meV per magnetic atom of each other, so in this method the crystal would order only below about 10 K, if at all, unless other pairs of spins couple more strongly.", "Through its 8 O, Gd1 shares faces with 1 Gd and 1 W, edges with 3 Gd and 1 W, and corners with 5 W. Through its 9 O, Gd2 shares a face with 1 Gd, edges with 3 Gd and 3 W, and corners with 5 W. Through its 6 O, W1 shares a face with 1 Gd, edges with 2 Gd and 1 W, and corners with 4 Gd and 1 W (W–O–W 134°). Through its 6 O, W2 shares edges with 2 Gd and 1 W, and corners with 6 Gd and 1 W (W–O–W 134°).", "Learned potentials relaxed some other structures of this formula and put them higher, and DFT didn't calculate them, so one may still be lower. The nearest is in space group P-1, and is estimated to lie about 30 meV per atom higher.", "The magnetic order is undecided, since the lowest states are too close to rank with confidence.", "The band gap is direct, at the zone-boundary point k = (0, 0.5, 0). The conduction bands are as low at a point near k = (0.07, 0.33, −0.07), to within 0.01 eV. Here k is in the reciprocal axes of the conventional cell."]}, "run_times": {"relaxation_and_ground_state": ["The learned potential PET-OMat, first guess at the structure, which DFT may not use (52 atoms): 12 s on 4 vCPUs (Intel Xeon).", "r²SCAN single point, 2 runs (52 atoms, spin-polarised): 83 s (20 k-points) and 6.5 min (72 k-points) on 4 vCPUs (Intel Xeon).", "r²SCAN single point, 54 runs (spin-polarised): from 17 s (52 atoms, 20 k-points, light settings) to 2.3 min (52 atoms, 72 k-points) on 16 vCPUs, summing to 36 min.", "r²SCAN single point (52 atoms, 72 k-points, spin-polarised): 4 s on one H100 GPU.", "r²SCAN relaxation (52 atoms, 20 k-points, spin-polarised, 7 steps): 34 s on 16 vCPUs (AMD EPYC 9R45).", "r²SCAN single point with band energies, 3 runs (52 atoms, spin-polarised): from 59 s (12 k-points, bands at 20 k-points) to 3.3 min (72 k-points, bands at 95 k-points) on 16 vCPUs, summing to 5.8 min.", "r²SCAN single point with band energies (52 atoms, 72 k-points, bands at 39 k-points, spin-polarised): 6 s on one H100 GPU.", "r²SCAN+SOC single point with band energies (52 atoms, 12 k-points, bands at 20 k-points): 32 min on 16 vCPUs (Intel Xeon).", "Together these used 21 vCPU-hours and 10 s of an H100."]}}